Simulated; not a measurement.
{"formula": "K5Se3", "space_group": "I4/m", "property": "band gap", "method": {"name": "HSE06, without phonons or spin–orbit coupling, but for the values that name the coupling", "program": "dft", "known_error": "In our tests on 150 semiconductors to which it gave 1 to 4 eV, HSE06 missed the measured gap by 0.3 eV on average, and was up to about 1 eV too narrow in ionic ones."}, "notes": ["HSE06's band edges were sought on its k-mesh, at points where the ground state's bands lie at or near their edges, and where its own levels pointed to a narrower gap. So a place that symmetry doesn't fix is usually taken from those bands, and is only rough.", "Coordinates of k are in the reciprocal axes of the conventional cell."], "structure": {"cell": {"a": 12.796, "c": 6}, "sites": [["K", "4d", 0, 0.5, 0.25], ["K", "8h", 0.0884, 0.2165, 0], ["K", "8h", 0.2752, 0.4075, 0], ["Se", "4e", 0, 0, 0.2979], ["Se", "8h", 0.1545, 0.6562, 0]], "relaxed_in": "r²SCAN+rVV10", "starting_structure": "a calculated one from the Materials Project"}, "values": {"band_gap_eV": 1.59, "gap_type": "indirect", "valence_top_at": "zone-boundary point k = (1, 0, 0)", "conduction_bottom_at": "zone-boundary point k = (0.5, 0.5, 0.5)", "least_direct_gap_eV": 1.69, "least_direct_gap_at": "near k = (0.06, 0.03, 0.5)", "band_gap_with_spin_orbit_eV": 1.55}, "ground_state": {"method": "r²SCAN+rVV10", "program": "dft", "energy_above_hull_meV_per_atom": 0, "band_gap_eV": 0.91, "magnetic_order": "none"}, "notes_on_the_results": {"notes": ["The gap with spin–orbit coupling is HSE06's, less the 0.04 eV that the coupling takes from the gap in r²SCAN on this structure."]}, "run_times": {"this_property": ["HSE06 single point with band energies (16 atoms, 45 k-points, bands at 7 k-points): 75 s on 16 vCPUs (Intel Xeon).", "r²SCAN single point, 2 runs (16 atoms): 19 s (24 k-points) and 31 s (81 k-points) on 4 vCPUs (Intel Xeon).", "r²SCAN single point with band energies (16 atoms, 24 k-points, bands at 39 k-points): 11 s on 16 vCPUs (Intel Xeon).", "r²SCAN single point with band energies, 2 runs (16 atoms, 24 k-points): 21 s (bands at 15 k-points) and 26 s (bands at 23 k-points) on 4 vCPUs (Intel Xeon).", "r²SCAN+SOC single point with band energies (16 atoms, 24 k-points, with a search for the band edges over many further k-points): 29 s on 16 vCPUs (Intel Xeon).", "Together these used 37 vCPU-minutes.", "Of these, the runs added for a study of the band edges with spin–orbit coupling (methods run: r²SCAN, r²SCAN+SOC) used 17 vCPU-minutes.", "A calculation may also rest on runs that weren't added for it."]}}